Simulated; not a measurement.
{"formula": "BiAlO3", "space_group": "R3c", "property": "phonon-limited carrier mobility", "of": {"carriers": "holes"}, "method": {"name": "An attempt at the iterated Boltzmann equation with all phonons and electron–phonon matrix elements in PBEsol at the structure given, dipoles and quadrupoles included, on bands that our own script fitted to HSE06's, with spin–orbit coupling in the bands but not in the permittivities", "program": "ABINIT 10.8.3, and our DFT code for HSE06's bands"}, "notes": ["Spin–orbit coupling, which the permittivities lack, can bring the bands' edges up to about 1 eV closer with so heavy an element, so the electronic permittivity may be too low.", "The remaining notes are on the crystal's structure and ground state.", "The measured crystal that matches it was made under high pressure, and may be only metastable at normal pressure.", "A real form can lie above another if it is made at high pressure or temperature. DFT can also misrank two forms, as r²SCAN puts rutile above anatase, and hcp Co above bcc.", "With spin–orbit coupling a gap in r²SCAN is usually too narrow, so it needn't be nearer the real one than the gap without."], "caution": "Some of these results are doubtful; see the notes after them.", "values": {"drift_mobility_300K_cm2_per_V_s": null}, "structure": {"cell": {"a": 5.373, "c": 13.357}, "sites": [["Bi", "6a", 0, 0, 0], ["Al", "6a", 0, 0, 0.2241], ["O", "18b", 0.1353, 0.3445, 0.295]], "relaxed_in": "r²SCAN", "starting_structure": "a measured one from the Crystallography Open Database"}, "ground_state": {"method": "r²SCAN", "program": "our DFT code", "energy_above_hull_meV_per_atom": 53, "magnetic_order": "none"}, "notes_on_the_results": {"notes": ["No value is given, since our fit of PBEsol's bands to HSE06's misses some of HSE06's levels near the edge by too much. The valleys that are named are PBEsol's, so their places and number may be wrong, above all if it inverts the bands.", "The run's numbers follow all the same, and may be far off. Its mobility at 300 K came out at 12 cm²/(V s) as a mean over directions, with 13 in the basal plane and 8.3 along c.", "The holes lie in six valleys near k = (0, 0.29, 0.83) in the cell's reciprocal vectors. The valleys' places and number are PBEsol's.", "Averaged over the holes at 300 K, their conductivity mass is 1.48 mₑ as a mean over directions and their density-of-states mass, for all the valleys together, 5.05 mₑ. The mobility and that conductivity mass imply that they lose their momentum every 9.8 fs.", "With PBEsol's gap widened by 1.31 eV, and without spin–orbit coupling, the electronic permittivity is 5.2 and the static one 37.9 as a mean over directions. The difference between their inverses, 0.17, and the polar phonons' energy set how strongly those of long wavelength scatter. The highest phonon has 90 meV. At shorter wavelengths the scattering keeps more of PBEsol's own screening.", "With a third as many wavevectors for the carriers, the mobility is 6% higher.", "The remaining notes are on the crystal's structure and ground state.", "Another structure of this formula, one built by analogy with a form of BiGaO₃, in space group Pcca, lies 7 meV per atom below the crystal.", "Without spin–orbit coupling, a wide gap in r²SCAN of an oxide of Bi is typically within about 10% of the measured edge of absorption."], "on_the_method": {"known_error": "It leaves out defects, dopants, polarons and two-phonon scattering, and our tests, in which ten mobilities came out 0.7 to 3.2 times those measured, had no run that failed a check, as this one did."}}, "run_times": {"this_property": ["ABINIT, PBEsol search for band valleys with its ground state (10 atoms, bands with spin–orbit coupling): 33 min on 32 vCPUs (AMD EPYC).", "ABINIT, PBEsol DFPT electron–phonon coupling with its ground state and iterative Boltzmann mobilities (10 atoms, 3×3×3 q-mesh, k-meshes up to 14×14×14 near the band edge, bands with spin–orbit coupling): 5.8 h on 60 vCPUs (Intel Xeon)."]}}